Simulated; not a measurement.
{"formula": "RbKCdBr4", "space_group": "P2_1/m", "property": "Bader charges", "method": {"name": "r²SCAN+rVV10, with Bader's analysis of the density", "program": "our DFT code", "known_error": "In our tests on over 100 crystals, our DFT code's and VASP's mean charges of an element differed by 0.01 e in the median, and by about 0.3 e at most, in perchlorates, where our DFT code's match a calculation with all the electrons."}, "notes": ["A Bader charge is not an oxidation state: in a salt it's usually smaller, and in an alloy it also counts how the atoms share the space.", "Our own script averages the atoms' charges, and gives any maximum of the density on a bond between two like atoms of a non-metal or metalloid to those atoms.", "The remaining notes are on the crystal's structure and ground state.", "The gap of a halide in r²SCAN+rVV10 is typically 25 to 35% too narrow, by our tests."], "structure": {"cell": {"a": 7.552, "b": 7.484, "c": 9.215, "beta": 107.8}, "sites": [["Rb", "2e", 0.2523, 0.25, 0.4418], ["K", "2e", 0.2736, 0.25, 0.9406], ["Cd", "2e", 0.7312, 0.25, 0.8129], ["Br", "2e", 0.9176, 0.25, 0.6196], ["Br", "2e", 0.934, 0.25, 0.0951], ["Br", "4f", 0.5089, 0.0112, 0.2446]], "relaxed_in": "r²SCAN+rVV10", "starting_structure": "a calculated one from the Alexandria database"}, "values": {"mean_charges_e": {"Rb": 0.86, "K": 0.85, "Cd": 0.98, "Br": -0.67}, "mean_basin_volumes_Å3": {"Rb": 29.4, "K": 22.3, "Cd": 20.5, "Br": 43.6}}, "ground_state": {"method": "r²SCAN+rVV10", "program": "our DFT code", "energy_above_hull_meV_per_atom": 41, "magnetic_order": "none"}, "run_times": {"this_property": ["Our DFT code, r²SCAN+rVV10 single point with Bader charges (14 atoms, 90 k-points): 20 s on 16 vCPUs (Intel Xeon)."]}}